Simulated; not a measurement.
{"formula": "FrFe2Cl8", "space_group": "C2/m", "property": "magnetic ground state among collinear orders", "method": {"name": "r²SCAN+U+rVV10 (U = 2.5 eV on Fe)", "program": "dft", "known_error": "On oxides and halides with a U in our tests, it told rightly whether a magnet has a net moment or is an antiferromagnet in 158 of 184, missed measured ordered moments by 0.3 μB on average, and gave an order to 10 of 11 that really have none."}, "notes": ["The moments are spins alone, and a site's is that within a sphere whose radius is about 0.4 of its atom's shortest bond.", "A label such as Cl1 counts that element's sites, in the structure's order.", "The values with spin–orbit coupling rest on a further run, with no atom moved and the spins started along c. All the others leave it out.", "Nearly all the compounds of Fr from which the hull is built are copies of like elements' compounds, so a missing competing phase is likelier than usual."], "caution": "Some of these results are doubtful; see the notes after them.", "structure": {"cell": {"a": 12.709, "b": 6.363, "c": 9.111, "beta": 112.96}, "sites": [["Fr", "2a", 0, 0, 0], ["Fe", "4i", 0.2213, 0, 0.6837], ["Cl", "4i", 0.1553, 0, 0.425], ["Cl", "4i", 0.408, 0, 0.7934], ["Cl", "8j", 0.157, 0.2644, 0.7802]], "relaxed_in": "r²SCAN+U+rVV10 (U = 2.5 eV on Fe)", "starting_structure": "a guess, made by putting other elements into another crystal's structure, with its cell estimated from like compounds, by learned potentials and a fit to DFT's volumes"}, "values": {"magnetic_order": "antiferromagnetic", "kind_of_order_is_decided_in_this_method": true, "net_moment_μB_per_formula_unit": 0.0, "site_moments_μB": {"Fe": [3.8, -3.8], "Cl1": [0.14, -0.14], "Cl2": [0.14, -0.14]}, "with_spin_orbit": {"sizes_of_spin_moments_μB": {"Fe": 3.79}}, "without_it_on_the_same_k_points": {"sizes_of_spin_moments_μB": {"Fe": 3.8}}, "list_of_orders": [{"order": "the ground state's order (spins opposed in all of the Fe–Fe pairs at 4.88 Å, none at 5.31 Å and none at 6.37 Å)", "energy_meV_per_magnetic_atom": -6.1}, {"order": "spins opposed in all of the Fe–Fe pairs at 4.88 Å, none at 5.31 Å and half at 6.37 Å", "energy_meV_per_magnetic_atom": -5.2}, {"order": "spins opposed in none of the Fe–Fe pairs at 4.88 Å, all at 5.31 Å and none at 6.37 Å", "energy_meV_per_magnetic_atom": -4.8}, {"order": "spins opposed in none of the Fe–Fe pairs at 4.88 Å, all at 5.31 Å and half at 6.37 Å", "energy_meV_per_magnetic_atom": -4.2}, {"order": "parallel spins", "energy_meV_per_magnetic_atom": 0}]}, "ground_state": {"method": "r²SCAN+U+rVV10", "program": "dft", "energy_above_hull_meV_per_atom": 107}, "notes_on_the_results": {"notes": ["By their coarse meshes of k-points, the list's energies can be several meV off.", "The crystal's relaxation moved far from the starting structure.", "Spins are opposed in all of the Fe–Fe pairs at 4.88 Å and in none at 5.31 Å.", "This is the lowest state found from 19 collinear starts. The list's distances and energies, per Fe, are from rougher runs with fewer k-points, on the structure relaxed from parallel spins. With the full k-points, and relaxed only where that promised a gain, this state lies 4.4 meV per Fe below parallel spins. Relaxing this order promised next to no gain, so its structure is the one to which the parallel start relaxed. The list leaves out further states, from −3.1 up.", "The electrons with a U may settle in several states, and this is the lowest that a search found in this cell.", "The ground state's Fermi level lies about 0.5 eV below a gap of about 2.0 eV, with 2 holes between them for every 22 atoms.", "The crystal comes out as a metal with its U, which suits insulators: a U favours moments, and an order of charges or orbitals that would open a gap can be missed."]}}